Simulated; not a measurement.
{"formula": "Ba2LaPuO6", "space_group": "P2_1/c", "property": "effective masses", "method": {"name": "r²SCAN without spin–orbit coupling or phonons, as the bare bands' conductivity masses, averaged over each edge's carriers at 300 K", "program": "The DFT code and BoltzTraP2 26.3.1"}, "notes": ["A carrier's mass is the harmonic mean over directions.", "The distance to the next band is the least at one k-point, among the states within 0.1 eV of the edge.", "The moments are held in their order, which a real crystal may have lost at 300 K. Another order, even of nearly the same energy, can halve or double a heavy mass.", "Values are capped at 50 mₑ. A heavier mass is only rough, and the interpolation's noise can make it far too light.", "In reality an actinide's 5f bands are much changed by spin–orbit coupling and by correlation, which are left out, so the figures for any edge that is made of them are only a rough guide.", "The remaining notes are on the crystal's structure and ground state.", "A partly filled 5f shell has several states in r²SCAN, and a calculation can end in one that is up to 0.1 eV per atom above the lowest, with another gap and another ranking of the magnetic orders.", "r²SCAN puts the filled 5f levels of plutonium too high and the empty ones too low, so the real gap may be much wider than r²SCAN's, as it was by 1.5 to 2 eV in our tests of three dioxides.", "r²SCAN can choose the wrong magnetic order, or give one to a crystal that really has none."], "caution": "Some of these results are doubtful; see the notes after them.", "structure": {"cell": {"a": 6.272, "b": 6.274, "c": 10.813, "beta": 125.15}, "sites": [["Ba", "4e", 0.2584, 0.0261, 0.7503], ["La", "2a", 0, 0, 0], ["Pu", "2d", 0.5, 0, 0.5], ["O", "4e", 0.1816, 0.0215, 0.2652], ["O", "4e", 0.2778, 0.7054, 0.0437], ["O", "4e", 0.344, 0.2313, 0.0472]], "relaxed_in": "r²SCAN", "starting_structure": "a calculated one from the Alexandria database"}, "values": {"electron_mass_mₑ": "over 50", "electron_masses_by_direction_mₑ": {"along b": "over 50", "along c": "over 50", "normal to the bc plane": "over 50"}, "electron_density_of_states_mass_mₑ": 33, "effective_density_of_conduction_states_at_300_K_per_cm3": 4.7e+21, "distance_to_the_next_conduction_band_of_its_spin_eV": 0.0, "hole_mass_mₑ": 9.9, "hole_masses_by_direction_mₑ": {"along c": 5.7, "along b": 8.1, "normal to the bc plane": "over 50"}, "hole_density_of_states_mass_mₑ": 8.5, "effective_density_of_valence_states_at_300_K_per_cm3": 6.2e+20, "distance_to_the_next_valence_band_of_its_spin_eV": 0.0}, "ground_state": {"method": "r²SCAN", "program": "dft", "energy_above_hull_meV_per_atom": 0, "magnetic_order": "antiferromagnetic"}, "notes_on_the_results": {"notes": ["Electrons: 2600 mₑ along b, 2600 along c and 7300 normal to the bc plane, with a harmonic mean of 3300. Their density-of-states mass, with all bands and valleys, is 32.9 mₑ. Two bands of one spin meet at the edge, to within 5 meV.", "Holes: 5.65 mₑ along c, 8.07 along b and 810 normal to the bc plane, with a harmonic mean of 9.93. Their density-of-states mass, with all bands and valleys, is 8.45 mₑ. At the edge's own wavevector, the next band of its spin lies 0.08 eV lower. Among the states within 0.1 eV of the edge, that vertical distance falls to zero.", "The gap of these bands, 1.42 eV, is well under HSE06's, 3.24, so their edges may be other states than the real ones, or have other shapes.", "The magnetic cell is twice as large as the crystal's primitive cell. That folds the bands, so the next band can be the same one, brought from another wavevector.", "The remaining notes are on the crystal's structure and ground state.", "The ground state's moments on plutonium are the spins alone, without the orbital moments that spin–orbit coupling brings. The real moments on plutonium, and their order, may be quite different, or they may vanish."], "on_the_method": {"known_error": "We have no test on magnets or on bands as narrow as its electrons' and holes', whose masses depend strongly on the functional, and whose real carriers often hop as small polarons."}}, "run_times": {"this_property": ["r²SCAN single point with band energies, 8 runs (40 atoms, 54 k-points, spin-polarised): from 2.0 min (bands at 1 k-point) to 18 min (bands at 160 k-points) on 16 vCPUs, summing to 75 min.", "BoltzTraP2, band interpolation and Boltzmann transport (40 atoms, 20 bands, 181 irreducible k-points): 6 s on 4 vCPUs (AMD EPYC).", "Together these used 20 vCPU-hours."]}}